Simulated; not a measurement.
{"formula": "Rb6OsP4", "space_group": "P6_3mc", "property": "Mössbauer parameters", "of": {"nucleus": "189Os"}, "method": {"name": "r²SCAN+rVV10", "program": "dft", "known_error": "These runs use the DFT code's usual PAW data, as the ground state did."}, "notes": ["The parameters are for atoms at rest. Velocities are for the γ ray of 36.2 keV. The coupling is eQVzz, for the ground level's tabulated quadrupole moment Q of +860 mb (Stone, IAEA, INDC(NDS)-0833, 2021).", "The hyperfine field rests on the calculated magnetic order, leaves out its orbital and dipolar parts, which can be as large, and isn't given as a value. It has hardly been tested at this nucleus, and may be several times off.", "The isomer shift is against a source of ¹⁸⁹Ir, from the density at the nucleus by a straight line that is fitted to the measured shifts of 5 sites. So few sites, none of them in an alloy, make the known error itself unsure, and three of them are complex ions, which we calculated in salts of our own choice. We haven't compared this nucleus's calculated couplings with measured ones.", "Spin–orbit coupling is left out, which can move the gradients at and beside Os. In our tests it moved some heavy elements' by next to nothing, and Bi's in Bi₂Se₃ by over half.", "The gradients are those of the magnetic state, whose order, uneven filling of the orbitals or slight distortion can give a site a gradient or an asymmetry that the structure's symmetry forbids.", "The gradient at Os depends on how its open d shell is filled, which spin–orbit coupling, left out here, can change. In our tests on four salts of Fe with nearly degenerate d orbitals, the splittings were mostly 1.6 to 3 times too large.", "A range runs over a site's atoms, which the magnetic state makes differ.", "The remaining notes are on the crystal's structure and ground state.", "The magnetic orders were compared without spin–orbit coupling, which is strong on Os, and can change which is lowest.", "r²SCAN+rVV10 can choose the wrong magnetic order, or give one to a crystal that really has none."], "caution": "The crystal's structure or ground state is in some doubt; see the notes after the results.", "structure": {"cell": {"a": 10.311, "c": 8.196}, "sites": [["Rb", "6c", 0.1435, 0.8565, 0], ["Rb", "6c", 0.4664, 0.5336, 0.3132], ["Os", "2b", "1/3", "2/3", 0.7065], ["P", "2b", "1/3", "2/3", 0.9824], ["P", "6c", 0.2132, 0.7868, 0.6194]], "relaxed_in": "r²SCAN+rVV10", "starting_structure": "a guess, made by putting other elements into another crystal's structure, and relaxing or resizing it with learned potentials"}, "values": {"sites": {"Os": {"isomer_shift_mm_per_s": -1.32, "quadrupole_coupling_mm_per_s": {"from": -0.86, "to": -0.43}, "Vzz_1e21_V_per_m2": {"from": -1.2, "to": -0.61}, "asymmetry": {"from": 0.06, "to": 0.4}, "contact_hyperfine_field_T": null}}}, "ground_state": {"method": "r²SCAN+rVV10", "program": "dft", "energy_above_hull_meV_per_atom": 32, "magnetic_order": "antiferromagnetic"}, "notes_on_the_results": {"notes": ["At Os the calculation gives a contact hyperfine field of size 6.4 to 6.8 T.", "By Löwdin's projections in the DFT code, Os's d orbitals hold 6.81 electrons, and dxy + dx²−y² − (dxz + dyz)/2 − dz² is −0.04, with z along the axis of Vzz. These counts move charge from anions to cations, so they compare only between sites with like neighbours, and to about 0.03 electron. A positive imbalance makes Vzz more positive, but uneven p orbitals, which aren't counted, often outweigh it.", "The remaining notes are on the crystal's structure and ground state.", "Calculated moments can open a gap as narrow as this crystal's in one that is really a metal, as r²SCAN's do in TaSe₂, though a real gap may also be wider."]}, "run_times": {"this_property": ["r²SCAN+rVV10 single point with electric field gradients (44 atoms, 75 k-points, spin-polarised): 6.2 min on 16 vCPUs (Intel Xeon).", "r²SCAN+rVV10 single point with electric field gradients on a coarser k-mesh as a check (44 atoms, 45 k-points, spin-polarised): 3.3 min on 16 vCPUs (Intel Xeon).", "r²SCAN+rVV10 single point (44 atoms, 75 k-points, spin-polarised): 23 min on 16 vCPUs (Intel Xeon).", "Together these used 8.7 vCPU-hours."]}}